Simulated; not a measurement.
{"formula": "RbCeTe2", "space_group": "R-3m", "property": "orbital make-up of the electronic states", "method": {"name": "r²SCAN+rVV10, with Löwdin's projections of the states", "program": "our DFT code", "known_error": "In our tests on 61 crystals, our DFT code and VASP agreed within 0.05 eV on a centre and 1 point on a share nine times in ten, but another choice of orbitals often changes a share by 10 to 60% of itself, and typically moves a centre by 0.1 eV, or by 0.3 for an early metal's d and 0.7 for a metal's p."}, "notes": ["Our DFT code projects the states on free atoms' orbitals, made orthogonal by Löwdin's method, and our own script averages over energy, so counts and shares are approximate.", "A shell's centre is the mean energy of the middle 80% of its filled states, over all its element's atoms, and its marks are the means around their 10% and 90% points. Its count includes its share of the bonds, so a formally empty shell has one too.", "Energies are from the valence-band top, and states are counted down to −12 eV, or −17 for Rb 4p, Ce 5d, Te 5s and Te 5p. A shell may have gaps between its marks, so its centre is a mean and needn't be a level. Weight in a distant band can pull a mark far out, and the centre too.", "The shares of the highest filled and the lowest empty state are means over any states that are degenerate with them. Those within 0.3 eV can differ, since a flatter band nearby can outweigh that state.", "The rest of the states lies in shells that aren't named, such as most elements' outer s, or in no orbital, as between the atoms. Most metals' empty p shells aren't projected on, so their neighbours' counts and shares take in part of that weight.", "The d shell of Ce is wide enough to take in part of the neighbours' states, so its weight in the filled states can be too high.", "These states are calculated without spin–orbit coupling, which would split Ce 4f, Rb 4p and Te 5p.", "The remaining notes are on the crystal's structure and ground state.", "r²SCAN leaves the 4f electron of trivalent Ce at the Fermi level, which can make an insulator a metal. A partly filled 4f shell has several states in r²SCAN, and a calculation can end in one that is up to 0.1 eV per atom above the lowest.", "r²SCAN+rVV10 can choose the wrong magnetic order, or give one to a crystal that really has none."], "caution": "The crystal's structure or ground state is in some doubt; see the notes after the results.", "structure": {"cell": {"a": 4.672, "c": 25.226}, "sites": [["Rb", "3a", 0, 0, 0], ["Ce", "3b", 0, 0, 0.5], ["Te", "6c", 0, 0, 0.236]], "relaxed_in": "r²SCAN+rVV10", "starting_structure": "a measured one from the Crystallography Open Database"}, "values": {"filled_shells": {"Rb 4p": {"electrons_per_atom": 6.0, "centre_eV": -11.55, "lower_mark_eV": -11.7, "upper_mark_eV": -11.2}, "Ce 5d": {"electrons_per_atom": 1.8, "centre_eV": null, "lower_mark_eV": null, "upper_mark_eV": -1.7}, "Ce 4f": {"electrons_per_atom": 1.2, "centre_eV": -0.16, "lower_mark_eV": -1.4, "upper_mark_eV": 0.0}, "Te 5s": {"electrons_per_atom": 1.7, "centre_eV": -10.36, "lower_mark_eV": -11.0, "upper_mark_eV": -10.2}, "Te 5p": {"electrons_per_atom": 4.8, "centre_eV": -2.0, "lower_mark_eV": -2.9, "upper_mark_eV": -1.2}}, "shares_within_0.3_eV_of_the_valence_band_top_percent": {"Ce 4f": 100}, "shares_within_0.3_eV_of_the_conduction_band_bottom_percent": {"Ce 4f": 91, "Ce 5d": 4, "Te 5p": 2, "the rest": 2}, "shares_of_the_highest_filled_state_percent": {"Ce 4f": 100}, "shares_of_the_lowest_empty_state_percent": {"Ce 4f": 95, "Ce 5d": 4, "the rest": 1}}, "ground_state": {"method": "r²SCAN+rVV10", "program": "our DFT code", "energy_above_hull_meV_per_atom": 0, "magnetic_order": "antiferromagnetic"}, "notes_on_the_results": {"notes": ["Part of Ce 5d lies far down, among the s bands, which pull its lower mark down to −8.9 eV, and can pull its centre too, which comes out at −2.76 eV, so neither is given as a value.", "The highest energy at which Rb 4p holds most of the states is −11.42 eV, and the next band begins 0.45 eV above that.", "The remaining notes are on the crystal's structure and ground state.", "Beside the open 4f shell of trivalent Ce, the gap in r²SCAN+rVV10 usually opens at the 4f levels, and one of this size was typically a third of HSE06's in our tests."]}, "run_times": {"this_property": ["Our DFT code, r²SCAN+rVV10 single point with density of states (8 atoms, 144 k-points, 1,008-point k-mesh for the density of states, spin-polarised): 62 s on 16 vCPUs (AMD EPYC)."]}}